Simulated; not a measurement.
{"formula": "ZrRuIrSn", "space_group": "I-4m2", "property": "Mössbauer parameters", "of": {"nucleus": "119Sn"}, "method": {"name": "r²SCAN", "program": "dft", "known_error": "In our tests its isomer shifts missed 27 measured ones by 0.12 mm/s on average, and its splittings were typically a quarter off, and too large for tin(II)."}, "notes": ["The parameters are for atoms at rest. Velocities are for the γ ray of 23.87 keV. The splitting has the sign of eQVzz, for the excited level's tabulated quadrupole moment Q of −132 mb (Stone, IAEA, INDC(NDS)-0833, 2021).", "The isomer shift is against CaSnO₃ or SnO₂, from the density at the nucleus by a straight line that is fitted to the measured shifts of 27 sites. How well it ranks similar crystals hasn't been tested.", "Spin–orbit coupling is left out, which can move the gradients at and beside Ir and Sn. In our tests it moved some heavy elements' by next to nothing, and Bi's in Bi₂Se₃ by over half."], "structure": {"cell": {"a": 4.361, "c": 7.134}, "sites": [["Zr", "2a", 0, 0, 0], ["Ru", "2c", 0, 0.5, 0.25], ["Ir", "2d", 0, 0.5, 0.75], ["Sn", "2b", 0, 0, 0.5]], "relaxed_in": "r²SCAN", "starting_structure": "a calculated one from the Alexandria database"}, "values": {"sites": {"Sn": {"isomer_shift_mm_per_s": 1.27, "quadrupole_splitting_mm_per_s": -0.23, "Vzz_1e21_V_per_m2": 2.8, "asymmetry": 0, "Vzz_axis": "along c"}}}, "ground_state": {"method": "r²SCAN", "program": "dft", "energy_above_hull_meV_per_atom": 93, "magnetic_order": "none"}, "notes_on_the_results": {"notes": ["By Löwdin's projections, Sn's valence shell holds 1.28 s and 2.88 p electrons, of which the p orbital along the axis of Vzz holds 0.96 electrons, and the two across it 0.96 each on average. These counts move charge from anions to cations, so they compare only between sites with like neighbours, and to about 0.03 electron. In our tests an imbalance of under 0.2 electron followed the gradient poorly. In a few test crystals an s electron was worth about +3.6 mm/s of shift, and a p electron −0.4."]}, "run_times": {"this_property": ["r²SCAN single point with electric field gradients (4 atoms, 15,552 k-points): 33 s on 16 vCPUs (Intel Xeon).", "r²SCAN single point with electric field gradients (4 atoms, 19×19×19 k-mesh): 66 s on 4 vCPUs (Intel Xeon).", "r²SCAN single point (4 atoms, 15×15×15 k-mesh): 72 s on 4 vCPUs (Intel Xeon).", "Together these used 18 vCPU-minutes."]}}